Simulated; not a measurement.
{"formula": "PrCu3Fe4O12", "space_group": "Im-3", "property": "altermagnetism and spin splitting", "method": {"name": "r²SCAN+U (U = 3 eV on Cu and 2.5 eV on Fe)", "program": "our DFT code", "known_error": "Its classing of a given order agreed with a second analysis for all 137 antiferromagnets in our tests, so it is as sure as the calculated order and structure."}, "notes": ["In the calculated order, spins are opposed in all of the Fe–Fe pairs at 3.71 Å and in none at 5.24 Å. The real crystal's pattern can be another.", "The class leaves out the moments of the 4f electrons that are held in the core, and so holds only while those have no order of their own.", "The remaining notes are on the crystal's structure and ground state.", "The measured crystal that matches it was made under high pressure, and may be only metastable at normal pressure.", "Pr is calculated as trivalent, with its 4f electrons held in the core, so their moment and levels are left out. Its PAW file is pslibrary's, regenerated with an added f projector that was set by agreement with VASP.", "Pr's filled 4f level can really lie above the anions' bands, and narrow the gap greatly.", "In our tests on oxides, the gap in r²SCAN with a U missed measured ones by 0.5 eV on average, and was about as often too wide as too narrow.", "r²SCAN+U can choose the wrong magnetic order, or give one to a crystal that really has none."], "structure": {"cell": {"a": 7.415}, "sites": [["Pr", "2a", 0, 0, 0], ["Cu", "6b", 0, 0.5, 0.5], ["Fe", "8c", 0.25, 0.25, 0.25], ["O", "24g", 0, 0.1672, 0.3112]], "relaxed_in": "r²SCAN+U (U = 3 eV on Cu and 2.5 eV on Fe)", "starting_structure": "a measured one from the Crystallography Open Database"}, "values": {"is_altermagnet_without_4f_moments": false, "largest_spin_moment_within_a_sphere_without_4f_moments_μB": 3.91, "best_other_order_less_best_altermagnet_meV_per_magnetic_atom": -54}, "ground_state": {"method": "r²SCAN+U", "program": "our DFT code", "energy_above_hull_meV_per_atom": 18, "magnetic_order_without_4f_moments": "antiferromagnetic"}, "notes_on_the_results": {"notes": ["It isn't an altermagnet, since a translation takes one spin's atoms to the other's, which makes the two spins' bands the same at every k-point. Of the orders that were searched, the best altermagnet lies 54 meV per Fe higher. That compares the best order of each sort on the structure and k-points of the search's rougher runs, and so leaves out what each gains by relaxing."]}}